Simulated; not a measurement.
{"property": "formation energy and charge levels of a defect in a 2D semiconductor or insulator", "host": "monolayer PdS₂ (pentagonal)", "formula": "PdS2", "defect": "the atoms of O₂ on a site of S", "symbol": "O₂_S", "series": ["Groups on a site of S, in monolayer PdS₂, with what is put in changing", "Monolayers with O₂ on the site of an anion, with the host changing"], "method": "Plane-wave PAW DFT in our DFT code, on a free-standing monolayer that repeats only in its plane, with no symmetry and no vibrations. r²SCAN+rVV10 made 88 rough relaxations in a cell of 48 sites at one k-point, from different sites, remade bonds, random moves and net spins, and from the lowest neutral shapes among 120 relaxations in a learned potential. The search had no starts from the learned potential PET-MAD. In 3,051 other cases its starts gave a neutral form over 0.1 eV (4% of a typical gap) below the other first starts' in 1.0%, and such a form of another defect in 2.4%. That test covered only neutral states. r²SCAN+rVV10 relaxed the lowest few at each charge in the main cell of 72 sites at Γ, and HSE06, which has no dispersion here, relaxed the lowest few of those, and each charge's shape at the next. r²SCAN+rVV10 also tried HSE06's lowest. rev-vdW-DF2 relaxed only r²SCAN+rVV10's lowest, or failing that HSE06's. Each of these three functionals has its own lattice, which is held. Forces were brought under 0.025 eV/Å. The charges from −2 to +2 were tried. The screened hybrid is a single point on HSE06's structure. It is r²SCAN with a share of exact exchange that follows the sheet's calculated screening, from 7% at short range to 100% at long range. Spin–orbit coupling is only in the values that name it, which are single points with any moment along the normal. Each listed charge's lowest state in the main cell was tested by our DFT code's search for lower electronic states. A charged cell is corrected to a lone defect by our own form of the dielectric-slab correction (after Komsa and others, Phys. Rev. X 4, 031044), with r²SCAN+rVV10's static polarisabilities and the far atoms' potentials.", "lab_check_and_known_error": "This kind missed its lab check for levels, sites and ionisation energies, and passed it for the type of doping. The levels were measured by tunnelling in Mo and W dichalcogenides on substrates, while these sheets are free, and are themselves uncertain by 0.1 to 0.35 eV. With spin–orbit shifts added, HSE06's one-electron levels missed 21 measured depths by 0.30 eV on average (14% of the gap, against a mark of 10%), mostly by being shallower, and ordered 87% of clearly different pairs rightly. Its charge transition levels missed 12 by 0.29 eV (15%), the screened hybrid's by 0.27 (14%), and both ordered only 55% rightly. HSE06 had the measured type of doping in 24 of 26 cases, and the site, shape or spin in 10 of 14, some of them measured on thicker crystals, and two hosts' ionisation energies missed by 3% on average. Before doubtful measurements were set aside those were 25 of 29, 10 of 15 and, for three hosts, 6%. No formation energy was checked against a measurement. In r²SCAN+rVV10, and mostly in Mo and W dichalcogenides, a cell about twice as large moved formation energies and levels by 0.02 eV on average (under 1% of the mean energy or gap), though a shallow carrier's can move by 0.2. In that functional VASP repeated 49 formation energies to 0.02 eV on average (0.7% of their mean size), and 99 levels to under 0.01 eV (0.3% of the gap). In 59 cases from across this kind, a search with three times the starts found an HSE06 state that was over 0.1 eV lower (4% of a typical gap) at 10 of 195 charges, by up to 0.85 eV, though at none in a Mo or W dichalcogenide.", "definitions": "A defect counts as named while its guests stay near their sites and no other atom leaves its own by most of a bond. Other defects of the same atoms, such as swaps, weren't searched in full. Charge transition levels are thermodynamic, between the lowest shapes and spins found at each charge, and include the weakly screened energy of charging a sheet in vacuum. Of the band gaps, only the screened hybrid's and G₀W₀'s have that energy too, so a level just beyond another method's edge (a negative depth) can be inside a free sheet's gap. The screened hybrid's depths can be a few tenths of an eV too large, as its gap is mostly wider than G₀W₀'s and lacks spin–orbit coupling. A substrate or a dielectric would narrow the gap, and make donors and acceptors shallower. A carrier spreads over the cell if its mean weight on the outer half of the atoms is over 60% of that on all. A charge that is only such a carrier isn't counted, and a method that doesn't hold a charge has no value for its levels. A defect that is positive at mid-gap acts as a donor, and one that is negative as an acceptor, while a neutral one may still be a deep trap. There two charges are given where a level lies within 0.1 eV, and a neutral defect's spread carrier counts as given up. The screening length is 2π times the in-plane polarisability. One-electron levels are Kohn–Sham eigenvalues above that method's valence band, aligned by the far atoms with no charge correction. They're among the ten bands on either side of the last filled one, less those that spread over the cell. Without spin or spin–orbit coupling each holds two electrons. HSE06's solid reservoirs have r²SCAN+rVV10's cells, which are scaled to its own minimum unless they hold layers, chains or molecules. In a limit that is rich in one of the host's elements, the monolayer sets the other's, and no further compound is considered. A method in which the monolayer is unstable against its elements has no such limits. Heights count from the bent sheet, and nearest atoms are in Å from the defect's middle, with z along the normal. Moments are Hirshfeld's. A small v is a vacancy.", "notes": ["HSE06 suits metals poorly, so its formation energies that rest on metallic Pd are less sure, though the levels don't rest on that. In HSE06, r²SCAN+rVV10 and rev-vdW-DF2 that metal has a cohesion of about 3.0, 4.4 and 4.0 eV an atom.", "At the charge +2, r²SCAN+rVV10 didn't hold a further hole at the defect.", "In r²SCAN+rVV10 the level to the charge +1 lies well inside the valence band, and isn't listed.", "At the charge -2, HSE06 didn't hold a further electron at the defect.", "In the screened hybrid the charge -1 is stable over less than 0.15 eV, which is within the method's error."], "host_values": {"lattice_constants_Å": {"HSE06": [5.427, 5.524], "r²SCAN+rVV10": [5.407, 5.526], "rev-vdW-DF2": [5.435, 5.551]}, "bonds_in_HSE06_Å": {"S–S": [2.08], "Pd–S": [2.31, 2.32]}, "band_gap_eV": {"HSE06": 2.19, "screened hybrid": 2.76, "r²SCAN+rVV10": 1.44, "rev-vdW-DF2": 1.3, "r²SCAN+rVV10 with spin–orbit coupling": 1.41, "G₀W₀ from r²SCAN, on HSE06's structure": 2.49}, "valence_band_from_the_vacuum_eV": {"HSE06": -6.2, "screened hybrid": -6.53, "r²SCAN+rVV10": -5.75, "rev-vdW-DF2": -5.78, "r²SCAN+rVV10 with spin–orbit coupling": -5.75}, "static_screening_length_in_r²SCAN+rVV10_Å": 24.8, "formation_energy_eV_per_formula_unit": {"HSE06": -1.29, "r²SCAN+rVV10": -0.65, "rev-vdW-DF2": -0.58}}, "formation_energy_when_neutral_eV": {"from O₂ gas and α-S": {"HSE06": -0.77, "r²SCAN+rVV10": -1.3, "rev-vdW-DF2": -1.35}, "on the two limits": "They are lower bounds, since a guest's own compounds with the host's elements may form first, which can raise them by several eV.", "S-rich, with O from O₂ gas": {"HSE06": -0.77, "r²SCAN+rVV10": -1.3, "rev-vdW-DF2": -1.35}, "Pd-rich, with O from O₂ gas": {"HSE06": -1.41, "r²SCAN+rVV10": -1.62, "rev-vdW-DF2": -1.64}}, "charge_with_the_Fermi_level_at_mid_gap": {"HSE06": "0", "screened hybrid": "0", "r²SCAN+rVV10": "0", "rev-vdW-DF2": "0"}, "charges_stable_within_the_gap": {"HSE06": [0], "screened hybrid": [0, -1]}, "charge_transition_levels": [{"transition": "(0/-1)", "from_the_vacuum_eV": {"HSE06": -3.81, "screened hybrid": -3.89, "r²SCAN+rVV10": -3.98, "rev-vdW-DF2": -4.15, "r²SCAN+rVV10 with spin–orbit coupling": -3.97}, "above_the_valence_band_eV": {"HSE06": 2.39, "screened hybrid": 2.63, "r²SCAN+rVV10": 1.78, "rev-vdW-DF2": 1.63, "r²SCAN+rVV10 with spin–orbit coupling": 1.77}, "below_the_conduction_band_eV": {"HSE06": -0.21, "screened hybrid": 0.12, "r²SCAN+rVV10": -0.34, "rev-vdW-DF2": -0.34, "r²SCAN+rVV10 with spin–orbit coupling": -0.36}}], "agreement_of_the_methods": "HSE06, r²SCAN+rVV10 and rev-vdW-DF2 agree on the sign of the formation energy from the elements, and span 0.58 eV, or 43% of the largest. HSE06, screened hybrid, r²SCAN+rVV10 and rev-vdW-DF2 agree on its charge at mid-gap. From the vacuum, the 4 functionals' (0/-1) levels span 0.34 eV, or 16% of HSE06's gap.", "states": [{"charge": 0, "method": "HSE06", "net_spin_μB": 0, "structure": "One O lies 1.40 Å beyond the sheet's outer plane of atoms, in line with a site of S along the normal, with 1 S at 1.46 Å. One O lies 0.55 Å inwards from a site of S, with 1 S at 1.65 Å and 2 Pd at 2.17 and 2.19 Å.", "Bader_charges_e": ["O -1.27", "O -1.11"], "one_electron_levels_in_the_gap_eV": {"HSE06": ["2.14: empty, 49% on Pd, 47% on S"], "r²SCAN+rVV10 with spin–orbit coupling": ["1.35 (×2): empty"]}, "nearest_atoms": ["O 0.94 1.39 1.99", "O -0.94 -1.39 -0.01", "S 0.62 1.23 0.57", "S -1.97 -0.30 -0.71", "Pd 1.15 -0.84 -0.20", "Pd -1.50 -3.50 -0.18", "S 1.76 2.54 -0.63", "S 0.64 -4.12 0.47", "Pd -1.48 1.87 0.00", "S -3.67 -2.98 -0.73", "Pd -4.14 -0.84 -0.04", "S 1.78 -3.00 -0.84", "S -0.94 4.06 0.66"], "next_states_found": [{"higher_by_eV": {"HSE06": 0.02}, "net_spin_μB": 0, "structure": "One O lies 0.56 Å inwards and 0.06 Å sideways from a site of S, with 1 S at 1.65 Å and 2 Pd at 2.15 and 2.18 Å. One O lies 1.33 Å beyond the sheet's outer plane of atoms, leaning from its nearest atom, with 1 S at 1.46 Å. The sheet bends by 0.2 Å across the cell."}]}, {"charge": -1, "method": "HSE06", "net_spin_μB": 1, "structure": "One O lies 1.48 Å beyond the sheet's outer plane of atoms, in line with a site of S along the normal, with 1 S at 1.47 Å. One O lies 0.58 Å inwards and 0.11 Å sideways from a site of S, with 1 S at 1.62 Å and 2 Pd at 2.13 and 2.33 Å. The sheet bends by 0.2 Å across the cell.", "largest_moments_μB": ["Pd 0.46", "S 0.09", "Pd 0.06", "Pd 0.05"], "Bader_charges_e": ["O -1.28", "O -1.15"], "one_electron_levels_in_the_gap_eV": {"HSE06": ["0.12: up, filled, 69% on S, 29% on Pd", "0.22: up, filled, 54% on S, 29% on Pd, 17% on O", "1.62: up, filled, 46% on Pd, 46% on S, 8% on O", "0.15: down, filled, 68% on S, 30% on Pd", "0.26: down, filled, 53% on S, 29% on Pd, 18% on O"], "r²SCAN+rVV10 with spin–orbit coupling": ["0.09 (×2): filled", "1.33: filled"]}, "charge_correction_eV": 0.76, "nearest_atoms": ["O 0.93 1.45 2.10", "O -0.93 -1.45 -0.05", "S 0.69 1.18 0.68", "S -1.91 -0.34 -0.72", "Pd -1.41 -3.51 -0.24", "Pd 1.33 -0.86 -0.19", "S 1.87 2.51 -0.53", "S 0.75 -4.15 0.38", "Pd -1.37 1.85 0.01", "S -3.59 -2.98 -0.74", "Pd -4.07 -0.84 -0.03", "S 1.91 -3.03 -0.91", "S -0.83 4.02 0.69"]}], "lowest_neutral_shapes_of_the_search": [{"method": "r²SCAN+rVV10, roughly, in the small cell", "above_the_lowest_eV": 0.0, "net_spin_μB": 0, "structure": "One O lies 1.41 Å beyond the sheet's outer plane of atoms, leaning from its nearest atom, with 1 S at 1.47 Å. One O lies 0.55 Å inwards from a site of S, with 1 S at 1.66 Å and 2 Pd at 2.17 and 2.19 Å."}, {"method": "r²SCAN+rVV10, roughly, in the small cell", "above_the_lowest_eV": 0.02, "net_spin_μB": 0, "structure": "One O lies 0.57 Å inwards and 0.05 Å sideways from a site of S, with 1 S at 1.66 Å and 2 Pd at 2.16 and 2.18 Å. One O lies 1.34 Å beyond the sheet's outer plane of atoms, leaning from its nearest atom, with 1 S at 1.47 Å. The sheet bends by 0.1 Å across the cell."}, {"method": "r²SCAN+rVV10, roughly, in the small cell", "above_the_lowest_eV": 0.38, "net_spin_μB": 0, "structure": "One O lies 0.95 Å inwards and 0.24 Å sideways from a site of S, with 1 S at 1.59 Å and 2 Pd at 2.09 and 2.23 Å. One O lies 0.40 Å beyond the sheet's outer plane of atoms, with 1 S at 1.55 Å and 1 Pd at 2.05 Å. The sheet bends by 0.5 Å across the cell."}, {"method": "r²SCAN+rVV10, roughly, in the small cell", "above_the_lowest_eV": 1.22, "net_spin_μB": 0, "structure": "One S lies 0.08 Å outwards and 0.96 Å sideways from a site of S, with 1 O at 1.61 Å and 2 Pd at 2.35 Å. From it, that site's other neighbours are 1 Pd at 3.34 Å. One O lies 0.43 Å inwards and 1.13 Å sideways from a site of S, with 1 S at 1.61 Å and 2 Pd at 2.21 and 2.24 Å. From it, that site's other neighbours are 1 Pd at 3.34 Å. One O lies 1.30 Å beyond the sheet's outer plane of atoms, leaning from its nearest atom, with 1 S at 1.47 Å. Those two sites are 2.10 Å apart. The sheet bends by 0.3 Å across the cell."}], "run_times": ["r²SCAN+rVV10 single point in our DFT code (48 atoms): 17 s on 4 vCPUs (AMD EPYC).", "r²SCAN+rVV10 rough relaxations of the search, up to eight in turn, in our DFT code, 15 runs (49 atoms): 298 to 1,157 s each on 4 vCPUs (AMD EPYC 9755).", "relaxations with a learned potential, and not DFT (49 atoms): 7 s on one shared H100.", "r²SCAN+rVV10 single point in our DFT code, 4 runs (72 to 73 atoms): 37 to 99 s each on 16 vCPUs (AMD EPYC, AMD EPYC 9755, Intel Xeon, Intel Xeon Platinum 8488C).", "r²SCAN+rVV10 relaxation in our DFT code, 11 runs (73 atoms): 88 to 246 s each on 16 vCPUs (AMD EPYC 9755, Intel Xeon 6975P-C).", "HSE06 single point in our DFT code (72 atoms): 9 s on one H200.", "HSE06 relaxation in our DFT code, 6 runs (73 atoms): 12 to 31 s each on one H100.", "HSE06 search for a lower electronic state in our DFT code, 3 runs (73 atoms): 32 to 47 s each on one H100.", "r²SCAN+rVV10 search for a lower electronic state in our DFT code, 3 runs (73 atoms): 230 to 271 s each on 16 vCPUs (AMD EPYC 9755).", "screened hybrid single point in our DFT code (72 atoms): 21 s on one H200.", "screened hybrid single point with a search for a lower electronic state in our DFT code, 2 runs (73 atoms): 34 to 74 s each on one H100.", "rev-vdW-DF2 single point in our DFT code (72 atoms): 27 s on 16 vCPUs (Intel Xeon).", "rev-vdW-DF2 relaxation with a search for a lower electronic state in our DFT code, 2 runs (73 atoms): 100 to 222 s each on 16 vCPUs (AMD EPYC 9755).", "r²SCAN+rVV10 spin–orbit single point in our DFT code (72 atoms): 13 s on one H200.", "r²SCAN+rVV10 spin–orbit single point with a search for a lower electronic state in our DFT code, 2 runs (73 atoms): 16 to 24 s each on one H100."]}